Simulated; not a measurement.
{"formula": "Ca4Al2Sn5", "space_group": "P2/m", "property": "optical response and colour of a metal", "method": {"name": "r²SCAN", "program": "dft", "known_error": "In our tests on 21 metals, its reflectance near 633 nm missed the measured one by 4 percentage points in the median, but by 19 to 28 in copper, TiN and AuAl₂, and in an earlier test by 38 in VN."}, "notes": ["The spectrum is that of independent particles, without local fields or spin–orbit coupling. The free electrons' damping isn't calculated, but taken as 0.1 eV. The transitions between bands are smeared by 0.1 eV, and their lifetimes, which would smooth peaks and dips, are left out.", "A reflectance is a flat surface's at normal incidence, and the colour is that of its mirror reflection in daylight. They and ε are means over polarisations. The film is free-standing and has that mean ε, and the sunlight is AM1.5G. The sphere is far smaller than the wavelength, and a value for a range is a mean over photon energy. The dip is the lowest clear local minimum from 390 to 750 nm, and its place is only rough.", "The lowest plasmon is taken as the first energy at which ε₁ rises through zero with an ε₂ under 2, or under 5 if that zero is sharp. The strongest peak of energy loss can lie far higher. Over 8 eV ε₁ often grazes zero, so the plasmon can be many eV wide, and another zero could have counted. Its energy hasn't been tested against measurement."], "values": {"unscreened_plasma_energy_of_free_electrons_eV": 3.25, "least_unscreened_plasma_energy_over_polarisations_eV": 2.88, "polarisation_of_plasmon_and_onset": "in the direction in which the crystal conducts best", "lowest_plasmon_eV": 12.32, "interband_onset_eV": null, "reflectance_percent": {"450 nm": 51, "550 nm": 54, "633 nm": 55, "650 nm": 54}, "permittivity_at_633_nm": {"ε1": -0.48, "ε2": 23}, "dip_in_reflectance": {"wavelength_nm": 480, "reflectance_percent": 48}, "interband_ε2": {"0.5 eV": 45, "0.75 eV": 30, "1 eV": 24, "1.25 eV": 23, "1.5 eV": 21, "2 eV": 23, "3 eV": 11, "5 eV": 5.9}, "plasmonic_quality_−ε1/ε2_at_633_nm": 0.02, "colour_CIELAB": {"L*": 78, "a*": 1, "b*": 3, "C*": 4}, "sunlight_absorbed_by_an_opaque_piece_percent": 47, "daylight_through_a_10_nm_film_percent": 24, "width_of_hyperbolic_range_eV": 0.0, "absorption_of_a_small_sphere_in_water_um2_per_um3": {"400 to 700 nm": 13, "700 to 1350 nm": 6.7}, "mean_interband_ε2_from_800_to_2500_nm": 27}, "structure": {"cell": {"a": 7.645, "b": 4.619, "c": 8.802, "beta": 90.79}, "sites": [["Ca", "2m", 0.2397, 0, 0.3776], ["Ca", "2m", 0.2766, 0, 0.8693], ["Al", "2n", 0.4218, 0.5, 0.6227], ["Sn", "1b", 0, 0.5, 0], ["Sn", "2n", 0.0761, 0.5, 0.6543], ["Sn", "2n", 0.382, 0.5, 0.1251]], "relaxed_in": "r²SCAN", "starting_structure": "a calculated one from the Alexandria database"}, "ground_state": {"method": "r²SCAN", "program": "dft", "energy_above_hull_meV_per_atom": 76, "magnetic_order": "none"}, "notes_on_the_results": {"notes": ["The free electrons' plasma energy is 3.25 eV (3.6 at 24° from c, 3.3 along b and 2.9 at 23° from a). The plasmon is given for light polarised in the direction in which the crystal conducts best. That polarisation's ε₁ first rises through zero at 0.92 eV, but with an ε₂ of 38 that is too damped to count as a plasmon. The lowest zero that is sharp, or has little loss, is the plasmon at 12.32 eV.", "For light polarised in the direction in which the crystal conducts best, the ε₂ of the transitions between bands is already over 1 at 0.3 eV, the lowest energy that is looked at, so no onset is given. A clear window, in which it stays under 1 just above the plasmon, is looked for only where the plasmon lies under 5 eV.", "At 633 nm, by axis, ε is −10 + 31i at 40° from a, −1.9 + 28i at 39° from c and 10 + 11i along b. Depending on the polarisation, the reflectance runs from 38 to 66%, a contrast of 28 points.", "Between 0.5 and 5 eV, a small sphere of it in water absorbs with its most prominent peak at 1.15 eV, where its cross-section for each volume is 9.0 μm² per μm³ and ε is −1.9 + 5.5i for the polarisation that absorbs most. By 5 eV that cross-section has risen further, to 91. The sphere's plasmon needs ε₁ near −3.5 and a small ε₂.", "From 0.55 eV to 4.41 eV, ε₁ is negative for one polarisation and positive for another. But to count as hyperbolic it has to be larger in size than ε₂ in both, and no such range is 0.05 eV wide. Within that stretch it comes nearest at 0.96 eV, where ε is −8.0 + 8.4i along b and 23 + 30i at 12° from a."]}, "run_times": {"this_property": ["r²SCAN single point with independent-particle optics (11 atoms, 200 k-points, 100-point k-mesh for the optics, 164 bands, k·p interpolation between the k-points): 65 s on 16 vCPUs (Intel Xeon)."]}}